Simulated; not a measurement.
{"series": "The ions of Ti(vinyl)₄₋ₙ(NMe2)ₙ, in the gas", "what_changes": "the number of vinyl ligands that NMe2 replaces, n", "about": "These values are gathered from the members' own records, and the series may have further members that aren't given here. A pair of members is compared in the methods that have both. The methods disagree on it if two put it in opposite orders, each by more than any stated margin, and it's otherwise too close to tell if one is within that margin. Signs are counted likewise. A percentage is null where the mean size is within the margin. Agreement between methods doesn't show that they're right.", "quantities": [{"quantity": "the vertical ionisation energy, in eV", "methods_and_checks": ["Single points in PySCF, in a triple-zeta basis with diffuse functions (quadruple zeta for CCSD(T)), on ωB97X-D3(BJ) structures, with a shared spin–orbit shift and, unless the value is vertical, zero-point energy. A member may never have been made. The check that follows covers only the members that are marked as within it. On 24 measured vertical ionisation energies of transition metals' compounds (d⁰ and d¹⁰ halides and oxides, metallocenes and two carbonyls), ωB97M-V is off by a mean of 0.22 eV (2.3%), which passes the limit of 5% that was set beforehand, as do its trends."], "members": [{"member": "Ti(vinyl)4", "note": "In B2GP-PLYP-D3(BJ), Ti(vinyl)4⁺ at the neutral's structure slid away from the electronic state that it started in.", "ωB97M-V": 9.32, "PBE0-D3(BJ)": 8.94, "r²SCAN-D4": 8.64, "B2GP-PLYP-D3(BJ)": 9.33, "CCSD(T)": 9.48}, {"member": "Ti(vinyl)(NMe2)3", "ωB97M-V": 7.9, "PBE0-D3(BJ)": 7.55, "r²SCAN-D4": 7.22, "B2GP-PLYP-D3(BJ)": 7.83}, {"member": "Ti(NMe2)4", "note": "In the reference determinant of B2GP-PLYP-D3(BJ), Ti(NMe2)4⁺ at the neutral's structure is a mixture of spins (⟨S²⟩ is 0.96, against 0.75 for a pure doublet), which makes B2GP-PLYP-D3(BJ) less sure.", "ωB97M-V": 7.5, "PBE0-D3(BJ)": 7.12, "r²SCAN-D4": 6.79, "B2GP-PLYP-D3(BJ)": 7.41}], "agreement": {"margin": 0.05, "all methods": {"on_each_member's_sign": {"agree": 3, "disagree": 0}, "on_each_pair's_order": {"agree": 3, "disagree": 0}}, "PBE0-D3(BJ) against ωB97M-V": {"on_each_member's_sign": {"agree": 3, "disagree": 0}, "on_each_pair's_order": {"agree": 3, "disagree": 0}, "mean_difference": -0.37, "mean_absolute_difference_as_percent_of_the_mean_size": 4.5, "mean_absolute_difference_in_changes_between_members_as_percent_of_their_mean_size": 1.6}, "r²SCAN-D4 against ωB97M-V": {"on_each_member's_sign": {"agree": 3, "disagree": 0}, "on_each_pair's_order": {"agree": 3, "disagree": 0}, "mean_difference": -0.69, "mean_absolute_difference_as_percent_of_the_mean_size": 8.4, "mean_absolute_difference_in_changes_between_members_as_percent_of_their_mean_size": 1.6}, "B2GP-PLYP-D3(BJ) against ωB97M-V": {"on_each_member's_sign": {"agree": 3, "disagree": 0}, "on_each_pair's_order": {"agree": 3, "disagree": 0}, "mean_difference": -0.05, "mean_absolute_difference_as_percent_of_the_mean_size": 0.7, "mean_absolute_difference_in_changes_between_members_as_percent_of_their_mean_size": 5.5}}}, {"quantity": "the adiabatic ionisation energy, in eV", "methods_and_checks": ["Single points in PySCF, in a triple-zeta basis with diffuse functions (quadruple zeta for CCSD(T)), on ωB97X-D3(BJ) structures, with a shared spin–orbit shift and, unless the value is vertical, zero-point energy. A member may never have been made. Each ion has the lowest form that any start reached. Other isomers weren't searched for, and may lie lower. The check that follows covers only the members that are marked as within it. On 23 measured adiabatic ionisation energies of transition metals' compounds (small oxides, carbonyls, Cp compounds and three monofluorides), ωB97M-V is off by a mean of 0.22 eV (2.9%), which passes the limit of 5% that was set beforehand, as do its trends."], "members": [{"member": "Ti(vinyl)4", "note": "Ti(vinyl)4⁺ has 2 new Ti–C contacts at a bonding distance (2.30 Å), 2 new Ti–H contacts at a bonding distance (2.04 Å) and 1 new C–C contact at a bonding distance (1.47 Å). So this value isn't comparable with an intact ion's.", "ωB97M-V": 4.98, "PBE0-D3(BJ)": 4.85, "r²SCAN-D4": 4.95, "B2GP-PLYP-D3(BJ)": 5.21, "CCSD(T)": 5.2}, {"member": "Ti(vinyl)(NMe2)3", "note": "Ti(vinyl)(NMe2)3⁺ has 1 new Ti–C contact at a bonding distance (2.36 Å) and 1 new Ti–H contact at a bonding distance (2.09 Å). So this value isn't comparable with an intact ion's.", "ωB97M-V": 7.07, "PBE0-D3(BJ)": 6.9, "r²SCAN-D4": 6.77, "B2GP-PLYP-D3(BJ)": 7.01}, {"member": "Ti(NMe2)4", "ωB97M-V": 6.81, "PBE0-D3(BJ)": 6.64, "r²SCAN-D4": 6.5, "B2GP-PLYP-D3(BJ)": 6.71}], "agreement": {"margin": 0.05, "all methods": {"on_each_member's_sign": {"agree": 3, "disagree": 0}, "on_each_pair's_order": {"agree": 3, "disagree": 0}}, "PBE0-D3(BJ) against ωB97M-V": {"on_each_member's_sign": {"agree": 3, "disagree": 0}, "on_each_pair's_order": {"agree": 3, "disagree": 0}, "mean_difference": -0.157, "mean_absolute_difference_as_percent_of_the_mean_size": 2.5, "mean_absolute_difference_in_changes_between_members_as_percent_of_their_mean_size": 1.9}, "r²SCAN-D4 against ωB97M-V": {"on_each_member's_sign": {"agree": 3, "disagree": 0}, "on_each_pair's_order": {"agree": 3, "disagree": 0}, "mean_difference": -0.213, "mean_absolute_difference_as_percent_of_the_mean_size": 3.4, "mean_absolute_difference_in_changes_between_members_as_percent_of_their_mean_size": 13.4}, "B2GP-PLYP-D3(BJ) against ωB97M-V": {"on_each_member's_sign": {"agree": 3, "disagree": 0}, "on_each_pair's_order": {"agree": 3, "disagree": 0}, "mean_difference": 0.0233, "mean_absolute_difference_as_percent_of_the_mean_size": 2.1, "mean_absolute_difference_in_changes_between_members_as_percent_of_their_mean_size": 15.8}}}, {"quantity": "the adiabatic electron affinity, in eV", "methods_and_checks": ["Single points in PySCF, in a triple-zeta basis with diffuse functions (quadruple zeta for CCSD(T)), on ωB97X-D3(BJ) structures, with a shared spin–orbit shift and, unless the value is vertical, zero-point energy. A member may never have been made. Each ion has the lowest form that any start reached. Other isomers weren't searched for, and may lie lower. The check that follows covers only the members that are marked as within it. On 36 measured adiabatic electron affinities of transition metals' compounds (mostly oxides and carbonyls, with only two halides), ωB97M-V is off by a mean of 0.20 eV (9.8%), which passes the limit of 12% that was set beforehand, as do its trends."], "members": [{"member": "Ti(vinyl)4", "ωB97M-V": 1.37, "PBE0-D3(BJ)": 1.28, "r²SCAN-D4": 1.14, "B2GP-PLYP-D3(BJ)": 1.03}, {"member": "Ti(vinyl)(NMe2)3", "ωB97M-V": 0.62, "PBE0-D3(BJ)": 0.5, "r²SCAN-D4": 0.32, "B2GP-PLYP-D3(BJ)": 0.21}, {"member": "Ti(NMe2)4", "ωB97M-V": 0.54, "PBE0-D3(BJ)": 0.37, "r²SCAN-D4": 0.13, "B2GP-PLYP-D3(BJ)": 0.12}], "agreement": {"margin": 0.05, "all methods": {"on_each_member's_sign": {"agree": 3, "disagree": 0}, "on_each_pair's_order": {"agree": 3, "disagree": 0}}, "PBE0-D3(BJ) against ωB97M-V": {"on_each_member's_sign": {"agree": 3, "disagree": 0}, "on_each_pair's_order": {"agree": 3, "disagree": 0}, "mean_difference": -0.127, "mean_absolute_difference_as_percent_of_the_mean_size": 15.0, "mean_absolute_difference_in_changes_between_members_as_percent_of_their_mean_size": 9.6}, "r²SCAN-D4 against ωB97M-V": {"on_each_member's_sign": {"agree": 3, "disagree": 0}, "on_each_pair's_order": {"agree": 3, "disagree": 0}, "mean_difference": -0.313, "mean_absolute_difference_as_percent_of_the_mean_size": 37.2, "mean_absolute_difference_in_changes_between_members_as_percent_of_their_mean_size": 21.7}, "B2GP-PLYP-D3(BJ) against ωB97M-V": {"on_each_member's_sign": {"agree": 3, "disagree": 0}, "on_each_pair's_order": {"agree": 3, "disagree": 0}, "mean_difference": -0.39, "mean_absolute_difference_as_percent_of_the_mean_size": 46.2, "mean_absolute_difference_in_changes_between_members_as_percent_of_their_mean_size": 9.6}}}, {"quantity": "the peak of the total cross section for ionisation by electrons, in Å²", "methods_and_checks": ["The binary-encounter-Bethe (BEB) model, on PySCF's Hartree–Fock orbitals with its threshold moved to DFT's ionisation energy, or on G₀W₀'s levels from ωB97X-D3(BJ). Both have core potentials beyond Ne. On 1 measured peak cross section of a transition metal's compound, BEB on Hartree–Fock's levels is off by 0.30 Å² (2.0%), but that is too few to judge."], "members": [{"member": "Ti(vinyl)4", "BEB on Hartree–Fock's levels": 23.1, "BEB on G₀W₀'s levels": 26.2}, {"member": "Ti(vinyl)(NMe2)3", "BEB on Hartree–Fock's levels": 31.6, "BEB on G₀W₀'s levels": 36.6}, {"member": "Ti(NMe2)4", "BEB on Hartree–Fock's levels": 35.1, "BEB on G₀W₀'s levels": 40.3}], "agreement": {"BEB on G₀W₀'s levels against BEB on Hartree–Fock's levels": {"on_each_member's_sign": {"agree": 3, "disagree": 0}, "on_each_pair's_order": {"agree": 3, "disagree": 0}, "mean_difference": 4.43, "mean_absolute_difference_as_percent_of_the_mean_size": 14.8, "mean_absolute_difference_in_changes_between_members_as_percent_of_their_mean_size": 17.5}}}, {"quantity": "the mean static electronic polarisability, in Å³", "methods_and_checks": ["ωB97M-V without its VV10 term, in PySCF, with all electrons in x2c-TZVPPall and diffuse functions. The polarisability is the electronic part alone, from the dipole in small static fields. The check that follows covers only the members that are marked as within it. On 16 measured polarisabilities (of hydrides, halides, three metallocenes and OsO4), ωB97M-V is off by a mean of 0.31 Å³ (3.6%), which passes the limit of 6% that was set beforehand, as do its trends."], "members": [{"member": "Ti(vinyl)4", "ωB97M-V": 21.3}, {"member": "Ti(vinyl)(NMe2)3", "ωB97M-V": 25.9}, {"member": "Ti(NMe2)4", "ωB97M-V": 27.4}]}]}